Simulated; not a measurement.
{"formula": "BaAsS2", "space_group": "C2", "property": "spin–orbit splittings at the band edges", "method": {"name": "r²SCAN with spin–orbit coupling", "program": "dft", "known_error": "In our tests on 11 semiconductors with no atom heavier than tellurium, r²SCAN's split-off energies were typically 5% under the measured ones (in Carrier and Wei, arXiv:cond-mat/0403409), while its gaps are usually too narrow, and its spin splittings have had only one test against measurement (Sakano et al., arXiv:1205.3005)."}, "notes": ["The bands, and so the gap, were made self-consistent with spin–orbit coupling, with no atom moved.", "Coordinates of k are in the reciprocal axes of the conventional cell.", "The remaining notes are on the crystal's structure and ground state.", "The gap in r²SCAN+rVV10 is typically 20 to 30% too narrow, by our tests."], "structure": {"cell": {"a": 11.984, "b": 6.264, "c": 5.898, "beta": 90.68}, "sites": [["Ba", "4c", 0.177, 0, 0.2455], ["As", "4c", 0.0108, 0.4825, 0.7082], ["S", "4c", 0.0785, 0.1538, 0.7483], ["S", "4c", 0.1772, 0.4954, 0.2496]], "relaxed_in": "r²SCAN+rVV10", "starting_structure": "a calculated one from the Alexandria database"}, "values": {"r²SCAN_gap_without_the_coupling_eV": 1.57, "r²SCAN_gap_with_the_coupling_eV": 1.57, "valence_top_at": "near k = (1, 0.03, −0.5)", "conduction_bottom_at": "zone-boundary point k = (0.5, 0.5, 0)", "valence_spin_splitting_meV": 3, "valence_spin_splitting_coefficient_α_eV_Å": 0.06, "conduction_spin_splitting_meV": 0, "conduction_spin_splitting_coefficient_α_eV_Å": 0.15}, "ground_state": {"method": "r²SCAN+rVV10", "program": "dft", "energy_above_hull_meV_per_atom": 70, "magnetic_order": "none"}, "notes_on_the_results": {"notes": ["Without the coupling, neither edge is a threefold level that lies clear of the other bands, so no split-off energy is given.", "Spins at the valence edge: the band's two branches lie 2.7 meV apart. The edge lies 0.028 Å⁻¹ from the zone-boundary point k = (1, 0, −0.5), where time reversal makes them meet, and under 1 meV higher than the band there. Near that point they part by 2αk, with a linear coefficient α of 0.06 eV Å roughly along [3 0 −1] and under 0.05 across it. The spins point towards the point or away from it, in a radial pattern, one way where k lies along [3 0 1] and the other way where it lies across that. Their component along any one axis makes up at most 57% of their squared length, with each direction of k weighted by its splitting squared. Rashba's pattern makes up 3% of the spins' squared length, with the same weights.", "Spins at the conduction edge: the band's two branches lie within 1 meV of each other. Near the zone-boundary point k = (0.5, 0.5, 0) they part by 2αk, with a linear coefficient α of 0.15 eV Å along [2 −3 0], 0.06 roughly along [1 2 3], and next to nothing at right angles to both. The spins mix Rashba's pattern with a radial one. Their component along any one axis makes up at most 84% of their squared length, with each direction of k weighted by its splitting squared. The points that are equivalent to it, or nearly, have other axes, and over them all the share is 79%. Rashba's pattern makes up 84% of the spins' squared length, with the same weights.", "The remaining notes are on the crystal's structure and ground state.", "Another structure of this formula, one from Alexandria in space group P2_1/c, lies 42 meV per atom below the crystal."]}, "run_times": {"this_property": ["r²SCAN single point, 2 runs (8 atoms): 10 s (48 k-points) and 23 s (192 k-points) on 4 vCPUs (AMD EPYC).", "r²SCAN single point with band energies, 2 runs (8 atoms, 48 k-points): 15 s (bands at 28 k-points) and 22 s (bands at 80 k-points) on 4 vCPUs (AMD EPYC).", "r²SCAN+SOC single point with band energies (8 atoms, 48 k-points, with a search for the band edges over many further k-points): 28 s on 16 vCPUs (AMD EPYC).", "Together these used 12 vCPU-minutes."]}}